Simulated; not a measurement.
{"step": "CH3N(CH2)CH2C(CH2)O* → CH2C(CH2)O* + CH3NCH2*", "face": "Cu(111)", "about": "Part of a network of reactions for the thermal atomic layer deposition of Cu on itself. The slab was cut from the crystal at rev-vdW-DF2's lattice (a = 3.608 Å), and is 6.2 Å thick, with its lowest 50% of atoms held. In rev-vdW-DF2's tests of this slab with Cl, CO and an adatom, a finer k-mesh than the energies' moved an energy of adsorption by up to 0.02 eV (1.4%), a wider cell (where the site was the same) by 0.03 eV (2.2%), and more held layers by 0.04 eV (3.0%), where the percentages are of those energies' mean size.", "method": "Plane-wave PAW DFT in our DFT code. rev-vdW-DF2 made the structures and vibrations, from starts that learned potentials proposed, and r²SCAN+rVV10, optB88-vdW and RPBE are single points on those structures. optB88-vdW is close kin to rev-vdW-DF2, so their agreement shows little, and RPBE has no dispersion, so it binds large fragments too weakly. A star marks what is adsorbed. Each fragment is alone in its cell on a clean face, where a film that grows is crowded and rough. Energies are electronic, with no zero-point energy unless they say so. The slab is Cu64, with its lowest 32 atoms held, in a cell of 0.90 nm² by 22.5 Å, with a dipole correction. Its k-mesh is 2×2 shifted for structures and 4×4 shifted for energies, which are extrapolated from a Gaussian smearing of 0.2 eV. Each energy had a search for lower electronic states. rev-vdW-DF2's also tested for a magnet, and the other methods have spin only where it found one. Wavenumbers are with the slab held still, so by the reduced mass the stretch of a bond to one of its atoms is too low, by up to about half where that atom is much the lighter. Reactants and products are each at their lowest found, and apart, from runs that aren't among those timed here. Atoms count as bonded within 1.22 times the sum of their covalent radii plus 0.1 Å, and hollows of different stacking aren't told apart.", "search": "The learned potential PET-MAD began 18 scans and 40 guesses with the bonds half made, and refined the lowest, which it also tried at 24 other places. Another learned potential climbed from 32 copies of the lowest tops. DFT tried 3 of the lowest paths, and a lower one may exist. Moves between sites and conformers are taken to be faster than the step. One calculator jumped between all these structures, which is the likely cause of any warning on its trajectory's energy.", "known_errors": ["Against 15 barriers of small molecules on Ru, Rh, Ir and NiAl, derived from measurements (three are those of functionals that match molecular beams, one of them RPBE), the mean absolute error was 0.41 eV (46% of the mean size) in rev-vdW-DF2, 0.50 (55%) in r²SCAN+rVV10, 0.35 (39%) in optB88-vdW and 0.16 (18%) in RPBE. On average rev-vdW-DF2 put the 7 from the gas 0.56 eV (77%) too low, the 5 splittings on the surface 0.29 eV (31%) too low and the 3 recombinations 0.28 eV (22%) too high. In rev-vdW-DF2, 29 differences between them of over 0.2 eV (0.87 on average) were 58% off, and 86% had the right sign. So rev-vdW-DF2 missed our pass mark (0.2 eV and 25%, with differences under 50% off and 85% right in sign). RPBE met it. Trends between faces are barely tested. No measured case had a halogen, a precursor or a large ligand, or was on Mo or a silicide.", "A random 162 steps were searched again on PET-MAD alone, about three times as hard and from another seed. In rev-vdW-DF2 its top was over 0.1 eV lower (about 14% of a typical barrier) in 24, and that much higher in 11. Only 10 of the lower ones were converged saddles that lead to the products, and those were at most 0.5 eV lower.", "As a test of the program alone, VASP made r²SCAN+rVV10 single points on the same structures for 1099 steps of smaller fragments without spin. Its barriers differed from our DFT code's by a mean 0.004 eV (0.6% of their mean size), and by at most 0.03."], "outcome": "The top is a saddle that was converged on DFT's forces, with a negative curvature along its mode. DFT relaxations from its two sides gave the structures before and after it. Those could stop at 0.05 eV/Å, so either may be a shelf and no true minimum.", "top_above_the_reactants_eV": {"rev-vdW-DF2": 1.19, "r²SCAN+rVV10": 1.27, "optB88-vdW": 1.13, "RPBE": 1.1, "range": "0.17 eV, 14% of their mean size (0.14 eV without RPBE)"}, "reaction_energy_eV": {"rev-vdW-DF2": 0.05, "r²SCAN+rVV10": 0.05, "optB88-vdW": -0.01, "RPBE": -0.28, "range": "0.33 eV, of values near zero (0.06 eV without RPBE)", "signs": "differ, but only by RPBE's"}, "rates": {"about": "By transition-state theory, at kT/h over the highest in free energy of the top and the two sides, with no tunnelling, diffusion or count of equivalent paths. Where two fragments meet, a constant is per site, and is to be multiplied by both coverages. The adsorbate's atoms vibrate harmonically on a rigid slab, with imaginary modes and those under 50 cm⁻¹ raised to that, which understates the entropy of what is loosely bound.", "°C": [200, 300, 400], "forward": {"rev-vdW-DF2_zero_point_change_to_the_top_eV": -0.15, "rev-vdW-DF2_prefactor_over_the_top_at_300_°C_per_s": "4.1e+13", "log10_rate_constant_per_s": {"rev-vdW-DF2": [2.4, 4.5, 5.9], "r²SCAN+rVV10": [1.5, 3.7, 5.3], "optB88-vdW": [3.0, 4.9, 6.3], "RPBE": [3.3, 5.2, 6.5], "range": [1.8, 1.5, 1.2], "range_without_RPBE": [1.5, 1.2, 1.0]}}, "backward": {"rev-vdW-DF2_zero_point_change_to_the_top_eV": -0.05, "rev-vdW-DF2_prefactor_over_the_top_at_300_°C_per_s": "4.7e+11", "log10_rate_constant_per_s": {"rev-vdW-DF2": [0.2, 2.2, 3.6], "r²SCAN+rVV10": [-0.8, 1.4, 2.9], "optB88-vdW": [0.1, 2.1, 3.5], "RPBE": [-2.5, -0.1, 1.7], "range": [2.7, 2.3, 1.9], "range_without_RPBE": [1.0, 0.8, 0.7]}}}, "in_rev-vdW-DF2": {"apart": {"CH3N(CH2)CH2C(CH2)O*": "C to 1 Cu (×3); O to 1 Cu; N to 1 Cu", "CH2C(CH2)O*": "C to 1 Cu (×3); O to 2 Cu", "CH3NCH2*": "N to 1 Cu"}, "along_the_path": {"before": {"eV_against_the_top_on_the_structures_mesh": -1.08, "parting_C6–N9_Å": 1.48, "bonded": "C to 1 Cu (×3); O to 2 Cu; N to 1 Cu"}, "top": {"eV_against_the_top_on_the_structures_mesh": 0.0, "parting_C6–N9_Å": 2.23, "bonded": "C to 1 Cu (×2); O to 2 Cu; N to 1 Cu"}, "after": {"eV_against_the_top_on_the_structures_mesh": -0.53, "parting_C6–N9_Å": 3.38, "bonded": "C to 2 Cu; O to 2 Cu; N to 1 Cu"}}, "at_the_top": {"bonds_to_the_slab_Å": {"C1–Cu(s)": [2.15], "O5–Cu(s)": [2.09, 2.11], "N9–Cu(s)": [2.0], "C10–Cu(s)": [2.17]}, "own_bonds_Å": {"C1–C4": 1.45, "C4–O5": 1.34, "C4–C6": 1.41, "N9–C10": 1.38, "N9–C13": 1.47}, "bader_charge_e": -0.9, "bader_charges_e": {"C1": -0.22, "C4": 0.6, "O5": -1.11, "C6": 0.0, "N9": -0.92, "C10": 0.24, "C13": 0.3}, "work_function_eV": {"clean": 5.02, "with_it": 4.02}, "d_band_centre_of_the_bonded_atoms_when_clean_eV": -2.44, "largest_move_of_a_slab_atom_Å": 0.17, "wavenumbers_cm-1": "293i 68 78 98 140 168 202 215 234 258 274 283 369 431 489 515 597 610 673 738 786 885 896 915 921 972 1020 1049 1064 1169 1201 1268 1281 1370 1390 1408 1415 1435 1437 2832 2843 2871 2930 2963 3013 3047 3064 3164", "structure_Å": "C1 0.00 0.00 1.95; H2 0.81 0.49 2.50; H3 0.11 -1.10 1.99; C4 -1.34 0.43 2.29; O5 -2.37 -0.19 1.71; C6 -1.58 1.51 3.16; H7 -2.59 1.62 3.55; H8 -0.76 1.90 3.76; N9 -1.73 3.41 2.02; C10 -0.57 4.16 2.07; H11 -0.50 4.95 2.84; H12 0.36 3.57 1.99; C13 -2.84 4.04 2.75; H14 -3.75 3.42 2.66; H15 -3.06 5.04 2.33; H16 -2.58 4.16 3.82; Cu(s) -0.45 0.84 0.03; Cu(s) -1.94 -1.44 0.06; Cu(s) -3.22 0.79 0.07; Cu(s) -1.94 2.99 0.08; Cu(s) -0.61 5.19 0.16"}}, "run_times": ["a search for a fragment's poses with the learned potential PET-MAD (80 atoms): 945 s on 16 vCPUs (Intel Xeon).", "a search for a step's saddles with the learned potential PET-MAD (80 atoms): 2,493 s on 16 vCPUs (Intel Xeon).", "rev-vdW-DF2 search for a saddle and its ends in our DFT code, with the learned potential PET-MAD choosing the steps (80 atoms): 2,207 s on 16 vCPUs (Intel Xeon).", "rev-vdW-DF2 relaxation of a slab in our DFT code (64 atoms): 33 s on 16 vCPUs (AMD EPYC).", "rev-vdW-DF2 single point on a slab in our DFT code, with a search for lower electronic states, 3 runs (64 to 80 atoms): 61 to 339 s each on 16 vCPUs (AMD EPYC, Intel Xeon).", "r²SCAN+rVV10 single point on a slab in our DFT code, with a search for lower electronic states, 2 runs (64 to 80 atoms): 156 to 175 s each on 16 vCPUs (AMD EPYC).", "optB88-vdW single point on a slab in our DFT code, with a search for lower electronic states, 2 runs (64 to 80 atoms): 51 to 186 s each on 16 vCPUs (AMD EPYC, Intel Xeon).", "RPBE single point on a slab in our DFT code, with a search for lower electronic states, 2 runs (64 to 80 atoms): 42 to 53 s each on 16 vCPUs (AMD EPYC).", "searches for saddles and their ends with a learned potential, and not DFT (80 atoms): 25 s on one shared H100.", "rev-vdW-DF2 force constants of an adsorbate by finite differences in our DFT code, 3 runs (80 atoms): 389 to 610 s each on 16 vCPUs (AMD EPYC, Intel Xeon)."]}